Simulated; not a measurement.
{"formula": "Ta3Nb2B6", "space_group": "Cmmm", "property": "relaxed structure and formation energy", "method": {"name": "r²SCAN", "program": "dft", "known_error": "On alloys and other crystals with few anions or none in our tests, it missed measured formation enthalpies by 0.05 eV per atom and volumes by 1.5% on average. Its competing phases and elements may have used one too. Put on one zero, their energies agreed within 0.13 meV per atom in nine of ten, but about one magnetic run in fifty ended in another state."}, "notes": ["A learned potential took the relaxation's first steps, and DFT finished it. No distortion of lower symmetry was looked for, except any that an order of spins or orbitals brings, so the crystal may be unstable against one.", "The values with spin–orbit coupling rest on a further run, with no atom moved. All the others leave it out.", "The hull is built from a list of measured and predicted phases of these elements, in the same method. Most of those were relaxed by a learned potential and then loosely by DFT, which in a few left the potential's cell as it was.", "In our tests the cohesive energies of 22 transition metals missed by 0.4 eV per atom on average, and a compound carries its elements' errors in proportion.", "The states at the Fermi level are averaged over about 0.1 eV.", "A label such as Ta1 counts that element's sites, in the structure's order.", "The formation energy is relative to bcc Ta, bcc Nb and α-rhombohedral B.", "Our list of phases has no other structure of this formula, so none was compared."], "structure": {"cell": {"a": 3.147, "b": 22.725, "c": 3.292}, "sites": [["Ta", "2a", 0, 0, 0], ["Ta", "4j", 0, 0.1944, 0.5], ["Nb", "4i", 0, 0.3857, 0], ["B", "4i", 0, 0.2731, 0], ["B", "4j", 0, 0.0818, 0.5], ["B", "4j", 0, 0.4605, 0.5]], "relaxed_in": "r²SCAN", "before_relaxation": {"source": "a calculated one from the Open Quantum Materials Database", "space_group": "Cmmm", "cell": {"a": 3.162, "b": 22.785, "c": 3.304}, "sites": [["Ta", "2a", 0, 0, 0], ["Ta", "4j", 0, 0.1946, 0.5], ["Nb", "4i", 0, 0.3855, 0], ["B", "4i", 0, 0.273, 0], ["B", "4j", 0, 0.0819, 0.5], ["B", "4j", 0, 0.4606, 0.5]]}}, "values": {"formation_energy_eV_per_atom": -0.846, "energy_above_hull_meV_per_atom": 11, "cohesive_energy_eV_per_atom": 7.56, "band_gap_eV": 0.0, "states_at_fermi_level_per_eV_per_atom": 0.24, "unenhanced_sommerfeld_coefficient_mJ_per_K2_per_mol_of_atoms": 0.56, "density_g_per_cm3": 11.19, "volume_Å3_per_atom": 10.7, "magnetic_order": "none", "formation_energy_with_spin_orbit_eV_per_atom": -0.845, "band_gap_with_spin_orbit_eV": 0.0, "states_at_fermi_level_with_spin_orbit_per_eV_per_atom": 0.24, "dimensions_of_bonding": 3, "is_polar": false, "nearest_neighbours_Å": {"B–B": 1.8, "Nb–B": 2.37, "Ta–B": 2.39}, "neighbours": {"Ta1": "12 B (8 at 2.45 and 4 at 2.48 Å), 4 Nb at 3.04 Å and 4 Ta (2 at 3.15 and 2 at 3.29 Å)", "Ta2": "7 B (4 at 2.39, 2 at 2.43 and 1 at 2.56 Å), 4 Nb at 2.92 Å and 6 Ta (2 at 2.98, 2 at 3.15 and 2 at 3.29 Å)", "Nb": "7 B (2 at 2.37, 4 at 2.39 and 1 at 2.56 Å), 6 Ta (4 at 2.92 and 2 at 3.04 Å) and 4 Nb (2 at 3.15 and 2 at 3.29 Å)", "B1": "2 B at 1.89 Å (113° apart), 6 Ta (4 at 2.39 and 2 at 2.43 Å) and 1 Nb at 2.56 Å", "B2": "2 B at 1.84 Å (117° apart), 4 Nb at 2.39 Å and 3 Ta (2 at 2.48 and 1 at 2.56 Å)", "B3": "3 B (1 at 1.80 and 2 at 1.84 Å), 2 Nb at 2.37 Å and 4 Ta at 2.45 Å"}, "lowest_mixture_of_other_formulas": [{"formula": "TaB", "space_group": "Cmcm", "share_of_atoms": 0.364, "formation_energy_eV_per_atom": -0.884, "structure_is_from": "the Materials Project"}, {"formula": "Nb3B4", "space_group": "Immm", "share_of_atoms": 0.318, "formation_energy_eV_per_atom": -0.837, "structure_is_from": "the Materials Project"}, {"formula": "Ta2NbB4", "space_group": "Immm", "share_of_atoms": 0.318, "formation_energy_eV_per_atom": -0.844, "structure_is_from": "OQMD"}], "energy_above_that_mixture_meV_per_atom": 11}, "notes_on_the_results": {"notes": ["The relaxed crystal is itself among the listed phases, one from OQMD.", "No lower state came from starting with parallel spins."]}, "run_times": {"relaxation_and_ground_state": ["The learned potential PET-MAD, first guess at the structure, which DFT may not use (11 atoms): 12 s on 4 vCPUs (Intel Xeon).", "r²SCAN single point, 2 runs (11 atoms): 13 s (432 k-points, light settings) and 14 s (100 k-points, spin-polarised) on 4 vCPUs (AMD EPYC).", "r²SCAN single point, 3 runs (11 atoms): from 9 s (432 k-points, spin-polarised, light settings) to 14 s (960 k-points) on 16 vCPUs (AMD EPYC), summing to 33 s.", "r²SCAN relaxation, 2 runs (11 atoms): 13 s (495 k-points, 5 steps) and 15 s (960 k-points, 4 steps) on 16 vCPUs (AMD EPYC).", "r²SCAN single point with band energies (11 atoms, 560 k-points, bands at 429 k-points): 15 s on 16 vCPUs (AMD EPYC).", "r²SCAN single point with density of states (11 atoms, 243 k-points, 1,944-point k-mesh for the density of states): 8 s on 16 vCPUs (AMD EPYC).", "r²SCAN+SOC single point with density of states (11 atoms, 243 k-points, 1,944-point k-mesh for the density of states): 31 s on 16 vCPUs (AMD EPYC).", "Together these used 33 vCPU-minutes."]}}